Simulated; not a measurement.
{"formula": "BaMg10Au2", "space_group": "Fmmm", "property": "orbital make-up of the electronic states", "method": {"name": "r²SCAN, with Löwdin's projections of the states", "program": "our DFT code", "known_error": "In our tests on 61 crystals, our DFT code and VASP agreed within 0.05 eV on a centre and 1 point on a share nine times in ten, but another choice of orbitals often changes a share by 10 to 60% of itself, and typically moves a centre by 0.1 eV, or by 0.3 for an early metal's d and 0.7 for a metal's p."}, "notes": ["Our DFT code projects the states on free atoms' orbitals, made orthogonal by Löwdin's method, and our own script averages over energy, so counts and shares are approximate.", "A shell's centre is the mean energy of the middle 80% of its filled states, over all its element's atoms, and its marks are the means around their 10% and 90% points. Its count includes its share of the bonds, so a formally empty shell has one too.", "Energies are from the Fermi level, and states are counted down to −12 eV, or −17 for Ba 5p. A shell may have gaps between its marks, so its centre is a mean and needn't be a level. Weight in a distant band can pull a mark far out, and the centre too.", "Densities of states are of both spins, and are converged to about 5%, except beside narrow peaks and in dips. Those at the Fermi level are averaged over about 0.1 eV, so beside a steep edge they take in its tail.", "The empty d shell of Ba is projected on for the shares, and not for the counts.", "The d shell of Ba is wide enough to take in part of the neighbours' states, so its weight at the Fermi level can be too high.", "These states are calculated without spin–orbit coupling, which would split Au 5d and Ba 5p."], "caution": "Some of these results are doubtful; see the notes after them.", "values": {"filled_shells": {"Ba 5p": {"electrons_per_atom": 6.0, "centre_eV": -13.66, "lower_mark_eV": -13.7, "upper_mark_eV": -13.6}, "Au 5d": {"electrons_per_atom": 9.8, "centre_eV": -4.98, "lower_mark_eV": -5.8, "upper_mark_eV": -3.8}}, "states_at_the_fermi_level_per_eV_per_atom": 0.52, "mean_states_per_eV_per_atom_in_ranges_from_the_fermi_level": {"−1.5 to 0 eV": 0.43, "−0.3 to 0 eV": 0.5, "0 to 0.3 eV": 0.45, "0 to 1.5 eV": 0.37}, "shares_at_the_fermi_level_percent": {"Ba 5d": 23, "Au 5d": 3, "the rest": 75}, "states_at_the_fermi_level_per_eV_per_atom_of_its_element": {"Ba 5d": 1.54, "Au 5d": 0.093}}, "structure": {"cell": {"a": 5.785, "b": 14.207, "c": 14.76}, "sites": [["Ba", "4a", 0, 0, 0], ["Mg", "8e", 0.25, 0.25, 0], ["Mg", "16m", 0, 0.1064, 0.3805], ["Mg", "16m", 0, 0.1669, 0.1825], ["Au", "8d", 0.25, 0, 0.25]], "relaxed_in": "r²SCAN", "starting_structure": "a calculated one from the Alexandria database"}, "ground_state": {"method": "r²SCAN", "program": "our DFT code", "energy_above_hull_meV_per_atom": 79, "magnetic_order": "none"}, "notes_on_the_results": {"notes": ["Within 1.5 eV of the Fermi level the density of states, per eV and atom and averaged over about 0.1 eV, is highest (0.52) at the Fermi level. Within 1.5 eV of the Fermi level it is lowest (0.30) at +1.05 eV.", "The rest of the states lies in shells that aren't named, such as most elements' outer s, or in no orbital, as between the atoms. At the Fermi level it is so large that the named shells are a poor description. Most metals' empty p shells aren't projected on, so their neighbours' counts and shares take in part of that weight."]}, "run_times": {"this_property": ["Our DFT code, r²SCAN single point with density of states, 2 runs (13 atoms, 7×7×7 k-mesh, 13×13×13 k-mesh for the density of states): 34 to 37 s each on 16 vCPUs (AMD EPYC).", "Of these, the runs added for the analysis of the shells (methods run: r²SCAN) used 9.9 vCPU-minutes.", "Of these, the runs added for the analysis of the Fermi level (methods run: r²SCAN) used 9.1 vCPU-minutes.", "A calculation may also rest on runs that weren't added for it."]}}